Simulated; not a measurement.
{"formula": "Y4Ti3GeO14", "space_group": "R-3m", "property": "point defect", "of": {"defect": "Pm on Y's site", "site": ["Y", "3a", 0, 0, 0]}, "method": {"name": "HSE06 supercell at one k-point, with the atoms held where r²SCAN left them after a search in PBEsol, and corrected for its size, with the 4f electrons of Pm held in the core, as many as Pm³⁺ has", "program": "VASP 6.6.1, with our DFT code for the band gap and the permittivities, and pydefect 0.10.1 for the correction", "known_error": "This sort of defect wasn't checked systematically, but donors' levels deeper than 0.1 eV were 0.3 eV from measured ones on average, and anion vacancies' 0.5 eV; any level at which the 4f shell of Pm gains or loses an electron is missing, and so is any charge that needs one."}, "notes": ["The 4f electrons of Pm are held in the core, so any band edge, level or trapping that they would bring is left out.", "An electron that might trap itself beside it wasn't sought. Only the nearest neighbours are listed, so longer bonds may be left out.", "In such a compound of Ti, HSE06's gap may be too wide as well as too narrow, and the levels' depths err with it.", "The remaining notes are on the crystal's structure and ground state.", "In a wide-gap oxide of Ti, V, Nb, Ta, Mo or W, the gap in r²SCAN is typically 0 to 15% below the measured edge of absorption, by our tests."], "caution": "Some of these results are doubtful; see the notes after them.", "values": {"host_band_gap_eV": 4.49, "stable_charges": null, "transition_levels": [{"charges": "+1/0", "above_valence_band_eV": null, "below_conduction_band_eV": null}]}, "structure": {"cell": {"a": 7.116, "c": 17.373}, "sites": [["Y", "3a", 0, 0, 0], ["Y", "9d", 0.5, 0, 0.5], ["Ti", "9e", 0.5, 0, 0], ["Ge", "3b", 0, 0, 0.5], ["O", "6c", 0, 0, 0.1255], ["O", "18h", 0.132, 0.868, 0.4435], ["O", "18h", 0.1362, 0.8638, 0.6949]], "relaxed_in": "r²SCAN", "starting_structure": "a guess, made by putting other elements into another crystal's structure, and relaxing or resizing it with learned potentials"}, "ground_state": {"method": "r²SCAN", "program": "our DFT code", "energy_above_hull_meV_per_atom": 6, "magnetic_order": "none"}, "notes_on_the_results": {"notes": ["Charges from +2 to −2 were calculated, in a supercell of 88 atoms whose images lie 10.1 Å apart. There, at one mean-value k-point, away from Γ, VASP relaxed 18 defect structures with PBEsol, and then, with r²SCAN, the best at each charge that the defect held. A relaxation stops, often at its first step in the second functional, once it is predicted to gain under 4 meV more in the first or 8 meV in the second, and that gain is counted. One that runs out of steps may have up to 50 meV left. The size correction (after Kumagai and Oba) uses a static permittivity of 42 to 103 by axis. Of two sites it is on the one that is lowest at a charge of 0, by 0.05 eV in PBEsol. Its other charges were started only there, and on another site its levels may differ.", "VASP then ran HSE06 on two of the defect's structures and on the perfect cell, with the atoms held. Those are the states that were stable in r²SCAN or might become so, and the hybrid hasn't tested any other charge. The valence-band top is the perfect cell's highest level, moved by r²SCAN's step from its k-point to the true top, and the gap of 4.5 eV is HSE06's by our DFT code.", "The study in r²SCAN has these doubts. A hole traps itself beside it by 0.49 eV, and in the perfect crystal by 0.52 eV, so the defect hardly binds it, and the energy and levels at a charge of +1 aren't counted. The hybrid ran only on its structures, so a level beside a charge of +1 isn't settled here either.", "As the Fermi level rises through the gap, the defect's charge seems to go from +1 to 0. (+1/0) isn't settled, and came out 0.38 eV above the valence-band top and 4.11 eV below the conduction-band bottom. No negative state was found to be stable in the gap.", "Counting from the valence-band top, the study from r²SCAN's energies, in the same gap, has (+1/0) at 0.49 eV. That study's energy at a charge of +1 isn't plain r²SCAN's, whose self-interaction tends to spread a carrier. The trapped hole's energy is taken from its orbital, as calculated in the same structure without that carrier. Not all of that study's levels are settled.", "At a charge of 0, it has 8 O at 2.25 to 2.50 Å, where Y had 8 O at 2.18 to 2.48 Å. At a charge of +1, with one unpaired electron and 81% of the atoms' spin on two O, it has 8 O at 2.25 to 2.51 Å, where Y had 8 O at 2.18 to 2.48 Å.", "With self-interaction taken out, the study in r²SCAN traps a hole 0.49 eV from the valence-band top, at a charge of +1. Methods can differ by half an eV or more on such a carrier, even on one structure."]}, "run_times": {"this_property": ["Our DFT code, r²SCAN single point (22 atoms, 50 k-points): 5 s on 4 vCPUs (AMD EPYC).", "Our DFT code, HSE06 single point with band energies (22 atoms, 3×3×3 k-mesh, bands at 2 k-points): 47 s on 16 vCPUs (AMD EPYC).", "Our DFT code, r²SCAN single point with band energies (22 atoms, 4×4×4 k-mesh, bands at 4 k-points): 7 s on 4 vCPUs (AMD EPYC).", "Our DFT code, r²SCAN DFPT Γ-point phonons, permittivity and Born charges with their ground state (22 atoms, 50 k-points, further k-points of its own for the field's response): 40 s on 16 vCPUs (AMD EPYC).", "pydefect, finite-size charge corrections, 20 runs: 2 to 6 s each on 4 vCPUs, summing to 52 s.", "Its runs, timed or not, include those on the perfect crystal, and the semilocal search for the defect's structures."]}}